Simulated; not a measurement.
{"formula": "V14MoIr", "space_group": "P4/mmm", "property": "electric field gradients and quadrupole couplings", "method": {"name": "r²SCAN", "program": "dft", "known_error": "In our tests on 74 crystals, none a known magnet or with a U, 83 quadrupole couplings lay typically 10% from the measured ones, but small ones can be far off, and in four salts with nearly degenerate d orbitals Fe's Mössbauer splittings were mostly 1.6 to 3 times too large."}, "notes": ["Spin–orbit coupling is left out, which can move the gradients at and beside Ir. In our tests it moved some heavy elements' by next to nothing, and Bi's in Bi₂Se₃ by over half.", "The gradients are those of the magnetic state, whose order, uneven filling of the orbitals or slight distortion can give a site a gradient or an asymmetry that the structure's symmetry forbids.", "The remaining notes are on the crystal's structure and ground state.", "r²SCAN can give a metal moments that are too large, or that the real one lacks, and can choose the wrong order."], "caution": "Some of these results are doubtful; see the notes after them.", "values": {"sites": null}, "structure": {"cell": {"a": 5.98, "c": 5.988}, "sites": [["V", "1a", 0, 0, 0], ["V", "1c", 0.5, 0.5, 0], ["V", "2e", 0, 0.5, 0.5], ["V", "2f", 0, 0.5, 0], ["V", "8r", 0.2499, 0.2499, 0.2477], ["Mo", "1b", 0, 0, 0.5], ["Ir", "1d", 0.5, 0.5, 0.5]], "relaxed_in": "r²SCAN", "starting_structure": "a guess, made by putting other elements into another crystal's structure, and relaxing or resizing it with learned potentials"}, "ground_state": {"method": "r²SCAN", "program": "dft", "energy_above_hull_meV_per_atom": 11, "magnetic_order": "ferromagnetic"}, "notes_on_the_results": {"notes": ["The gradients are for atoms at rest. Vzz is the tensor's principal value of largest size, in 10²¹ V/m², and η its asymmetry. C_Q is the size of eQVzz/h, for ¹⁹¹Ir, which has spin 3/2 and Q = +816 mb (Stone, IAEA, INDC(NDS)-0833, 2021). A site's number counts its element's sites in the structure's order. None is given as a value, since a gradient at Ir didn't settle.", "The gradient at Ir didn't settle, since its Vzz of about −0.51 changes by 0.13 on a coarser mesh of k-points.", "Vzz at other sites: V1 +0.08, V2 +3.01, V3 +2.88, V4 −0.31 (with η = 0.91, so of unsure sign), V5 −0.86, Mo −1.92.", "At another element's site that isn't called unsure, a coarser mesh of k-points may change the gradient by up to a quarter, or by 0.04 × 10²¹ V/m² where it is small."]}, "run_times": {"this_property": ["r²SCAN single point with electric field gradients, 2 runs (16 atoms, spin-polarised, 800 eV cutoff): 2.1 min (432 k-points) and 3.0 min (864 k-points) on 16 vCPUs (AMD EPYC)."]}}